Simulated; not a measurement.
{"material": "amorphous SiO₂/largely crystalline HfO₂ with an oxide layer of 75% P and 25% Po", "family": "dipole layers between amorphous silica and largely crystalline hafnia", "design": {"dopant": "P", "codopant": "Po", "share": 25}, "added_cations_1e14_per_cm2": {"P": 5.44, "Po": 1.81}, "method": "Learned potentials made this structure. NEP89 quenched the two films, and PET-MAD relaxed them, and then, with every mass set to 25 u, melted the middle of the stack at 5000 K, held it at 3200 K for 4.5 ps, cooled it to 1400 K in 9 ps and then to 100 K, and relaxed it. r²SCAN at 500 eV (PAW, Γ point, dipole correction) then relaxed it for up to 12 steps, towards 0.12 eV/Å. Atoms tagged 0 stayed where the potentials put them, and those tagged 2 moved as one body. The undoped stacks' and crystalline oxides' values were calculated beforehand in the DFT code, with the same PAW files. A threshold shift is the vacuum step of a blank, which is the same stack with a layer of HfO₂, less this stack's. In trials with P alone, no chain of bonds joined the silica to the hafnia in 3 of 16 cells. The shift of such a cell is that of two separate faces with the oxide between them, and not of a bonded gate stack.", "check_against_measurements": "This method missed its check: for six elements, differences between mean shifts were 0.32 V off, where 0.25 was allowed and predicting no change gives 0.44. That supports a large change's direction, and not its size. The other quantities are unchecked. No measured shift was compared for P. No measured shift was compared for Po.", "limits": "There is no silicon channel, gate metal or fixed charge, and the layer was put at the interface by hand. The potentials have no explicit long-range electrostatics. PET-MAD's energies favour large dipoles more than r²SCAN's do, so it probably exaggerates differences between layers. The slab's free faces can set its gap. The melt's height is fixed by an assumed volume for each oxide, which the added thickness mostly repeats.", "note": "This is one small glass. Its step scatters from glass to glass by 0.6 to 1.2 V, depending on the layer, so only the mean of many is a prediction. A state's shares are as the DFT code divides it among the atoms, and another division would give other shares.", "zero_of_the_shifts": "The blank only adds HfO₂ to HfO₂, which should shift nothing, yet its vacuum step lies 0.26 ± 0.05 V from that of the stack with no layer, for an unknown cause. So the zero of these shifts is unsure by about that much, and those from the blank were mostly more negative than the measured ones.", "threshold_shift_of_all_cells_V": {"mean": -1.216, "standard_error": 0.086, "cells": 121, "mean_from_the_stack_with_no_layer": -0.967}, "r2SCAN": {"vacuum_step_hafnia_less_silica_eV": -0.823, "slab_gap_eV": 2.14, "highest_filled_state_shares": {"O": 0.96, "Si": 0.0, "Hf": 0.02, "P": 0.02, "Po": 0.0}, "lowest_empty_state_shares": {"O": 0.46, "Si": 0.02, "Hf": 0.01, "P": 0.01, "Po": 0.5}, "threshold_shift_V": 0.026, "largest_force_left_eV_per_angstrom": 0.904, "dopants": {"P": {"effective_coordination_number": 3.8, "oxygen_bond_angstrom": 1.532, "share_of_its_oxygens_on_Si": 0.1, "share_of_its_oxygens_on_Hf": 0.55}, "Po": {"effective_coordination_number": 3.88, "oxygen_bond_angstrom": 2.123, "share_of_its_oxygens_on_Si": 0.62, "share_of_its_oxygens_on_Hf": 0.12}}, "Si_O_Si_bridges": 44, "oxygens_on_one_Si": 8, "O_O_bonds": 0}, "structure_from_the_learned_potentials": {"cell_angstrom": [10.5, 10.5, 30.0], "elements": "O Si O O Si O O O Si O O O Si Si O O Si O O Si Si Si O O O O O O O Si Si O O Si O Si Si O Si O O O O O O O Si O O Si O Si O Si O Si O O O Si O O O Si O O Si Si O O O O O O Hf O O Hf O Hf O Hf O O Hf O O O O O O Hf O O Hf Hf O O Hf O Hf O O O O O O Hf Hf Hf O Hf O Hf Hf O Hf O O O O Hf O O O Hf Hf O O Hf O O O Hf O O Hf O O O Hf O O O O O P O O O O O Po O P P O O O Po P O O P O O P O O O O", "tags": "111010011110011110000000011011011100110100001000111110100110100100001011222122221211212122112121111122112111112221121122112212211222121112221221111111111111111111111111111", "positions_angstrom": [[6.005, 6.241, 14.483], [9.764, 8.402, 13.67], [5.973, 6.184, 9.068], [5.727, 4.44, 7.303], [4.389, 8.025, 11.779], [9.86, 3.636, 5.903], [4.069, 10.345, 7.642], [7.524, 7.963, 10.451], [0.512, 8.516, 10.906], [7.03, 4.0, 9.754], [5.859, 8.006, 12.433], [3.89, 1.062, 5.299], [5.192, 7.603, 6.087], [6.096, 1.188, 11.008], [0.992, 4.559, 9.726], [3.19, 5.803, 9.131], [1.572, 5.974, 9.241], [2.062, 2.992, 5.652], [9.553, 6.292, 6.061], [6.739, 4.906, 8.461], [4.602, 10.347, 6.097], [10.162, 10.208, 6.529], [0.714, 2.523, 7.84], [4.682, 3.587, 5.215], [3.867, 2.398, 7.558], [8.31, 8.579, 12.955], [1.592, 9.643, 10.578], [0.279, 1.008, 5.732], [8.836, 2.189, 9.054], [8.498, 8.632, 9.349], [3.622, 2.554, 5.938], [1.06, 7.144, 10.242], [4.86, 1.712, 11.93], [7.167, 8.737, 11.84], [6.201, 0.14, 6.264], [4.479, 6.776, 8.931], [4.398, 6.523, 14.22], [0.582, 1.916, 10.264], [4.22, 1.172, 8.584], [3.2, 0.921, 9.829], [7.399, 4.626, 5.327], [4.439, 8.884, 5.389], [8.222, 4.952, 7.774], [5.248, 6.187, 5.293], [5.641, 1.289, 9.411], [1.017, 6.368, 7.769], [5.783, 4.693, 5.71], [9.318, 7.638, 8.397], [1.579, 3.618, 12.055], [0.534, 3.469, 10.829], [3.767, 9.506, 11.919], [2.776, 0.042, 11.132], [0.352, 8.214, 12.478], [8.778, 4.847, 6.228], [6.638, 10.214, 11.417], [7.301, 9.563, 6.767], [8.658, 9.953, 5.988], [2.248, 1.006, 12.345], [3.764, 6.813, 12.752], [10.303, 7.266, 7.153], [7.405, 2.085, 11.311], [10.142, 0.188, 8.083], [4.367, 7.405, 7.458], [8.211, 3.037, 10.302], [7.586, 9.566, 8.37], [0.325, 8.695, 6.499], [10.347, 1.604, 8.851], [0.586, 2.57, 6.224], [9.444, 3.753, 11.1], [6.732, 8.081, 6.364], [9.66, 9.219, 10.324], [9.845, 7.03, 14.603], [8.667, 9.589, 22.77], [5.168, 6.866, 22.97], [1.669, 8.34, 24.355], [7.047, 5.563, 21.057], [3.41, 1.944, 24.779], [10.414, 0.504, 23.249], [5.161, 4.336, 22.773], [10.415, 5.752, 23.256], [6.382, 3.008, 15.371], [5.17, 8.339, 24.36], [10.29, 5.517, 21.205], [2.011, 2.932, 19.484], [6.916, 0.502, 23.256], [4.816, 2.776, 19.668], [6.914, 1.942, 24.784], [7.136, 8.981, 18.487], [10.418, 9.635, 24.722], [1.666, 6.865, 22.968], [4.014, 7.906, 15.062], [3.368, 1.455, 19.245], [1.664, 1.616, 22.963], [10.326, 8.497, 17.209], [8.662, 3.088, 24.36], [1.649, 9.637, 20.696], [6.815, 3.101, 21.042], [3.268, 10.15, 15.537], [9.696, 10.151, 16.461], [3.128, 8.427, 17.392], [1.662, 3.088, 24.357], [6.921, 9.635, 24.733], [3.145, 8.505, 20.147], [8.079, 3.854, 16.782], [3.417, 7.196, 24.779], [5.813, 5.179, 18.729], [3.425, 5.249, 21.079], [8.696, 4.064, 20.753], [0.069, 1.822, 19.329], [7.079, 6.808, 19.327], [10.414, 1.941, 24.78], [3.416, 5.753, 23.254], [8.667, 6.866, 22.968], [5.273, 4.512, 20.571], [1.505, 4.64, 20.534], [8.665, 1.619, 22.967], [1.307, 7.586, 18.135], [9.383, 0.188, 18.536], [3.42, 9.638, 24.731], [10.419, 7.193, 24.784], [1.38, 5.837, 18.952], [6.64, 1.667, 19.642], [5.173, 9.586, 22.774], [5.166, 1.615, 22.97], [8.48, 7.728, 20.316], [8.669, 8.339, 24.357], [6.915, 5.751, 23.258], [8.556, 2.394, 19.49], [5.361, 9.295, 16.628], [3.415, 0.502, 23.253], [6.905, 4.384, 24.734], [1.672, 9.587, 22.77], [3.379, 0.428, 21.144], [5.162, 3.09, 24.359], [7.069, 0.085, 20.899], [10.354, 0.332, 21.076], [4.9, 9.352, 20.618], [8.656, 4.338, 22.776], [6.919, 7.192, 24.785], [1.662, 4.337, 22.774], [8.895, 9.582, 20.22], [10.407, 4.384, 24.73], [3.411, 4.387, 24.731], [9.709, 5.651, 16.661], [5.592, 7.607, 20.217], [0.371, 8.489, 19.775], [9.335, 4.459, 17.564], [10.078, 9.669, 14.57], [10.357, 3.388, 17.789], [3.348, 1.492, 17.196], [1.076, 0.671, 16.406], [6.647, 7.121, 17.086], [3.2, 2.657, 12.914], [6.659, 1.892, 17.576], [0.263, 6.008, 15.388], [6.804, 8.67, 17.04], [1.38, 6.702, 16.15], [4.336, 7.778, 10.193], [7.769, 9.257, 16.067], [5.727, 5.031, 16.199], [7.416, 2.401, 16.373], [3.876, 5.228, 15.115], [8.736, 5.101, 18.829], [2.497, 1.008, 16.046], [0.553, 4.79, 14.635], [10.494, 3.097, 20.86], [3.902, 8.894, 16.212], [1.618, 0.404, 19.12], [5.07, 0.23, 19.179], [2.614, 1.971, 14.889], [8.491, 1.495, 15.88]]}, "structure_after_r2SCAN": {"cell_angstrom": [10.5, 10.5, 30.0], "elements": "O Si O O Si O O O Si O O O Si Si O O Si O O Si Si Si O O O O O O O Si Si O O Si O Si Si O Si O O O O O O O Si O O Si O Si O Si O Si O O O Si O O O Si O O Si Si O O O O O O Hf O O Hf O Hf O Hf O O Hf O O O O O O Hf O O Hf Hf O O Hf O Hf O O O O O O Hf Hf Hf O Hf O Hf Hf O Hf O O O O Hf O O O Hf Hf O O Hf O O O Hf O O Hf O O O Hf O O O O O P O O O O O Po O P P O O O Po P O O P O O P O O O O", "tags": "111010011110011110000000011011011100110100001000111110100110100100001011222122221211212122112121111122112111112221121122112212211222121112221221111111111111111111111111111", "positions_angstrom": [[5.184, 6.512, 14.963], [9.563, 8.772, 13.596], [5.96, 6.168, 9.085], [5.727, 4.44, 7.303], [4.278, 8.1, 11.745], [9.86, 3.636, 5.903], [4.069, 10.345, 7.642], [7.459, 7.946, 10.393], [0.472, 8.599, 10.922], [6.986, 3.959, 9.732], [5.747, 7.952, 12.384], [3.89, 1.062, 5.299], [5.192, 7.603, 6.087], [6.056, 1.216, 10.963], [0.93, 4.612, 9.693], [3.168, 5.825, 9.163], [1.547, 6.029, 9.265], [2.062, 2.992, 5.652], [9.553, 6.292, 6.061], [6.739, 4.906, 8.461], [4.602, 10.347, 6.097], [10.162, 10.208, 6.529], [0.714, 2.523, 7.84], [4.682, 3.587, 5.215], [3.867, 2.398, 7.558], [8.16, 8.731, 12.822], [1.546, 9.723, 10.546], [0.279, 1.008, 5.732], [8.831, 2.189, 9.024], [8.474, 8.617, 9.339], [3.622, 2.554, 5.938], [1.038, 7.199, 10.293], [4.855, 1.827, 11.848], [7.005, 8.737, 11.741], [6.201, 0.14, 6.264], [4.479, 6.776, 8.931], [3.691, 6.972, 14.349], [0.564, 1.964, 10.265], [4.22, 1.172, 8.584], [3.168, 0.995, 9.8], [7.399, 4.626, 5.327], [4.439, 8.884, 5.389], [8.222, 4.952, 7.774], [5.248, 6.187, 5.293], [5.643, 1.321, 9.357], [1.017, 6.368, 7.769], [5.783, 4.693, 5.71], [9.318, 7.638, 8.397], [1.5, 3.73, 12.034], [0.475, 3.53, 10.804], [3.755, 9.617, 11.844], [2.729, 0.131, 11.1], [0.266, 8.487, 12.52], [8.778, 4.847, 6.228], [6.461, 10.189, 11.308], [7.301, 9.563, 6.767], [8.658, 9.953, 5.988], [2.258, 1.116, 12.31], [3.447, 7.084, 12.749], [10.303, 7.266, 7.153], [7.437, 2.005, 11.273], [10.142, 0.188, 8.083], [4.367, 7.405, 7.458], [8.182, 3.013, 10.277], [7.586, 9.566, 8.37], [0.325, 8.695, 6.499], [10.347, 1.604, 8.851], [0.586, 2.57, 6.224], [9.385, 3.782, 11.059], [6.732, 8.081, 6.364], [9.611, 9.242, 10.303], [9.552, 7.472, 14.578], [7.591, 10.336, 22.563], [4.091, 7.614, 22.762], [0.592, 9.088, 24.148], [5.936, 6.295, 20.802], [2.333, 2.692, 24.572], [9.338, 1.251, 23.042], [4.084, 5.084, 22.565], [9.338, 6.5, 23.049], [5.538, 3.477, 15.057], [4.093, 9.087, 24.152], [9.194, 6.223, 20.99], [0.989, 3.682, 19.302], [5.839, 1.25, 23.049], [3.81, 3.566, 19.329], [5.837, 2.689, 24.577], [6.278, 10.027, 18.334], [9.341, 10.383, 24.515], [0.589, 7.613, 22.76], [3.372, 8.52, 14.879], [2.34, 2.219, 19.021], [0.588, 2.364, 22.756], [10.033, 9.421, 17.018], [7.585, 3.836, 24.153], [0.586, 10.435, 20.492], [5.731, 3.836, 20.81], [2.536, 10.766, 15.427], [9.126, 10.846, 16.193], [2.649, 9.0, 17.236], [0.586, 3.836, 24.149], [5.844, 10.383, 24.525], [2.04, 9.287, 19.743], [7.126, 4.602, 16.471], [2.341, 7.944, 24.572], [4.65, 5.975, 18.388], [2.392, 5.972, 20.906], [7.66, 4.749, 20.573], [-0.944, 2.54, 19.137], [6.05, 7.562, 19.129], [9.338, 2.689, 24.573], [2.339, 6.5, 23.047], [7.59, 7.614, 22.761], [4.201, 5.227, 20.372], [0.45, 5.339, 20.403], [7.588, 2.367, 22.76], [0.742, 8.365, 18.18], [8.557, 0.884, 18.223], [2.343, 10.386, 24.523], [9.342, 7.941, 24.576], [0.467, 6.625, 18.945], [5.606, 2.382, 19.417], [4.096, 10.334, 22.567], [4.089, 2.363, 22.763], [7.474, 8.446, 20.049], [7.592, 9.087, 24.15], [5.838, 6.499, 23.05], [7.536, 2.99, 19.398], [4.758, 10.072, 16.27], [2.338, 1.25, 23.046], [5.829, 5.132, 24.526], [0.595, 10.335, 22.562], [2.36, 1.16, 20.922], [4.085, 3.838, 24.151], [5.916, 0.806, 20.721], [9.306, 1.082, 20.839], [3.912, 10.162, 20.396], [7.58, 5.086, 22.568], [5.843, 7.94, 24.577], [0.586, 5.085, 22.566], [7.913, 10.294, 19.862], [9.331, 5.132, 24.522], [2.334, 5.135, 24.523], [8.862, 6.381, 16.646], [4.532, 8.415, 19.922], [-0.659, 9.241, 19.612], [8.295, 5.179, 17.396], [9.66, 10.145, 14.377], [9.275, 4.086, 17.682], [2.566, 2.278, 16.98], [0.37, 1.542, 16.017], [5.984, 7.996, 17.06], [3.17, 2.82, 12.754], [5.818, 2.654, 17.341], [-0.307, 6.464, 15.585], [6.155, 9.492, 16.908], [0.761, 7.172, 16.384], [4.294, 7.811, 10.163], [7.223, 9.925, 15.958], [4.43, 5.111, 16.361], [6.6, 3.045, 16.092], [2.835, 5.781, 15.12], [7.562, 5.751, 18.624], [1.84, 1.706, 15.783], [-0.078, 5.116, 15.052], [9.452, 3.811, 20.69], [3.298, 9.539, 16.027], [0.631, 1.165, 18.88], [4.024, 0.991, 18.931], [2.173, 2.581, 14.591], [7.746, 2.196, 15.691]]}, "run_times": ["melt and quench of 2 cells with the learned potential PET-MAD, 64 runs (171 atoms): 2,550 to 6,141 s each on 4 vCPUs (AMD EPYC, Intel Xeon).", "r²SCAN relaxation, 126 runs (171 atoms): 370 to 3,231 s each on 16 vCPUs (AMD EPYC, Intel Xeon).", "HSE06 single point, 4 runs (171 atoms): 713 to 1,000 s each on 16 vCPUs (AMD EPYC)."]}